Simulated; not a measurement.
{"formula": "Ag2Ni2RhO6", "space_group": "C2/m", "property": "relaxed structure and formation energy", "method": {"name": "r²SCAN+U (U = 2.4 eV on Ni)", "program": "dft", "known_error": "On oxides and halides with a U in our tests, it missed measured formation enthalpies by 0.03 eV per atom and volumes by 1% on average. Its competing phases and elements may have used any of our builds. Put on one zero, their energies agreed within 0.13 meV per atom in nine of ten, but about one magnetic run in fifty ended in another state."}, "notes": ["A learned potential took the relaxation's first steps, and DFT finished it. No distortion of lower symmetry was looked for, except any that an order of spins or orbitals brings, so the crystal may be unstable against one.", "The hull is built from a list of measured and predicted phases of these elements, in the same method. Most of those were relaxed by a learned potential and then loosely by DFT, which in a few left the potential's cell as it was.", "The energies of the metals with a U, and of O₂, F₂ and Cl₂, each have a shift that is fitted to measured formation enthalpies.", "The states at the Fermi level are averaged over about 0.1 eV.", "A label such as O1 counts that element's sites, in the structure's order.", "The formation energy is relative to fcc Ag, Ni's fitted energy, fcc Rh and O₂'s fitted energy.", "Our list of phases has no other structure of this formula, so none was compared.", "The calculation leaves out spin–orbit coupling, which is strong on Rh, and can change or remove the moments, and with them the order and any gap.", "r²SCAN+U can choose the wrong magnetic order, or give one to a crystal that really has none."], "caution": "Some of these results are doubtful; see the notes after them.", "structure": {"cell": {"a": 5.167, "b": 8.783, "c": 6.252, "beta": 101.79}, "sites": [["Ag", "4g", 0, 0.1713, 0], ["Ni", "4h", 0, 0.3359, 0.5], ["Rh", "2c", 0, 0, 0.5], ["O", "4i", 0.3735, 0, 0.655], ["O", "8j", 0.1199, 0.1714, 0.3343]], "relaxed_in": "r²SCAN+U (U = 2.4 eV on Ni)", "before_relaxation": {"source": "a calculated one from the Alexandria database", "space_group": "C2/m", "cell": {"a": 5.227, "b": 9.066, "c": 6.268, "beta": 100.11}, "sites": [["Ag", "4g", 0, 0.1671, 0], ["Ni", "4h", 0, 0.3356, 0.5], ["Rh", "2c", 0, 0, 0.5], ["O", "4i", 0.3593, 0, 0.6574], ["O", "8j", 0.1258, 0.1678, 0.3329]]}}, "values": {"formation_energy_eV_per_atom": -0.775, "energy_above_hull_meV_per_atom": 65, "band_gap_eV": 0.0, "states_at_fermi_level_per_eV_per_atom": 0.31, "unenhanced_sommerfeld_coefficient_mJ_per_K2_per_mol_of_atoms": 0.72, "density_g_per_cm3": 6.36, "volume_Å3_per_atom": 12.62, "magnetic_order": "ferrimagnetic", "kind_of_order_is_decided_in_this_method": true, "net_moment_μB_per_formula_unit": 1.0, "dimensions_of_bonding": 3, "is_polar": false, "nearest_neighbours_Å": {"Ni–O": 1.92, "Rh–O": 1.97, "Ag–O": 2.06}, "neighbours": {"Ag": "2 O at 2.06 Å (180° apart) and 3 Ag (2 at 2.93 and 1 at 3.01 Å)", "Ni": "6 O (2 at 1.92, 2 at 1.95 and 2 at 2.03 Å) [NiO₆ octahedron, angles 82 to 99°]", "Rh": "6 O (2 at 1.97 and 4 at 2.00 Å) [RhO₆ octahedron, angles 82 to 98°]", "O1": "2 Ni at 1.92 Å and 1 Rh at 1.97 Å", "O2": "2 Ni at 1.95 and 2.03 Å, 1 Rh at 2.00 Å and 1 Ag at 2.06 Å"}, "shortest_distances_of_other_pairs_Å": {"Ni–Ni": 2.88, "Ni–Rh": 2.95, "Ag–Ni": 3.44, "Ag–Rh": 3.47}, "lowest_mixture_of_other_formulas": [{"formula": "AgNiO2", "space_group": "P6_3/mmc", "share_of_atoms": 0.727, "formation_energy_eV_per_atom": -0.76, "structure_is_from": "the Materials Project"}, {"formula": "RhO2", "space_group": "P4_2/mnm", "share_of_atoms": 0.273, "formation_energy_eV_per_atom": -1.055, "structure_is_from": "the Materials Project"}], "energy_above_that_mixture_meV_per_atom": 65}, "notes_on_the_results": {"notes": ["Through its 6 O, Ni shares edges with 3 Ni and 3 Rh. Through its 6 O, Rh shares edges with 6 Ni. That count leaves out Ag.", "Occupations of the d shells' natural orbitals, out of 1 for each spin, with U = 2.4 eV on Ni: Ni, majority 1.00 × 3, 0.94, 0.77 and minority 1.00 × 3, 0.27, 0.22.", "The electrons with a U may settle in several states, and this is the lowest that a search found in this cell.", "The crystal comes out as a metal with its U, which suits insulators: a U favours moments, and an order of charges or orbitals that would open a gap can be missed."]}, "run_times": {"relaxation_and_ground_state": ["The learned potential PET-OMat, first guess at the structure, which DFT may not use (11 atoms): 9 s on 4 vCPUs (Intel Xeon).", "r²SCAN+U single point (11 atoms, 80 k-points, spin-polarised): 40 s on 4 vCPUs (AMD EPYC).", "r²SCAN+U single point (11 atoms, 216 k-points, spin-polarised, light settings): 17 s on 16 vCPUs (AMD EPYC).", "r²SCAN+U search for the lowest filling of the orbitals, 3 runs (11 atoms, 18 k-points, spin-polarised, light settings): 12 to 23 s each on 4 vCPUs (AMD EPYC), summing to 58 s.", "r²SCAN+U single point, 6 runs (11 atoms): from 9 s (45 k-points, spin-polarised, light settings) to 16 s (216 k-points, light settings) on 4 vCPUs (AMD EPYC), summing to 80 s.", "r²SCAN+U single point, 14 runs (spin-polarised): from 8 s (11 atoms, 216 k-points, light settings) to 31 s (22 atoms, 120 k-points, light settings) on 16 vCPUs (AMD EPYC), summing to 3.9 min.", "r²SCAN+U relaxation (11 atoms, 294 k-points, spin-polarised, 8 steps): 34 s on 16 vCPUs (AMD EPYC).", "r²SCAN+U single point with band energies, 3 runs (11 atoms, 700 k-points, spin-polarised): from 21 s (bands at 30 k-points) to 38 s (bands at 462 k-points) on 16 vCPUs (AMD EPYC), summing to 83 s.", "Together these used 1.8 vCPU-hours."]}}